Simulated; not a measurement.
{"material": "amorphous Hf₅₅Ti₄₅ oxide", "nominal_atomic_percent": {"Hf": 18.33, "O": 66.67, "Ti": 15.0}, "how_its_cells_were_made": "The learned potential PET-MAD-S 1.6 cooled 6 melts of about 100 atoms (starting temperature 3800 to 4400 K) at 84 to 96 K/ps, with its pressure corrected to DFT's, to 45% of their starting temperature, and then to 300 K in a few ps. VASP, in r²SCAN+rVV10 without spin, then relaxed each glass's atoms and volume at 0 K. Springs kept the hot anions from pairing. So fast a quench leaves more disorder than a real glass has, and the composition may really crystallise or unmix.", "cell": "Number 1 of 6. One cell's values scatter about the glass's.", "atoms_in_the_cell": {"Hf": 18, "O": 66, "Ti": 15}, "structure": {"method": "A learned potential's quench, last relaxed in r²SCAN+rVV10 by our DFT code.", "cubic_cell_side_angstrom": 10.58, "positions_angstrom": {"Hf": [[8.56, 6.6, 10.37], [0.71, 9.19, 0.23], [9.86, 3.26, 9.76], [5.58, 7.11, 9.05], [8.88, 8.96, 8.01], [2.08, 3.09, 5.08], [7.1, 7.01, 5.41], [2.42, 1.15, 1.98], [3.89, 9.9, 9.89], [4.98, 1.19, 4.32], [5.92, 10.09, 7.09], [7.02, 0.72, 10.25], [1.13, 0.26, 7.8], [3.5, 6.08, 4.28], [10.58, 5.72, 7.5], [2.96, 9.27, 4.62], [6.36, 6.33, 2.52], [9.37, 0.72, 1.89]], "O": [[8.21, 4.61, 10.16], [4.29, 7.91, 10.37], [6.53, 2.65, 4.16], [8.55, 1.72, 6.88], [5.16, 8.0, 2.14], [3.42, 4.72, 5.81], [9.38, 4.07, 7.95], [10.28, 9.22, 2.08], [10.46, 7.34, 0.51], [6.28, 0.03, 3.26], [3.65, 1.23, 0.34], [1.31, 2.24, 3.38], [0.68, 0.64, 1.0], [2.06, 3.17, 1.21], [1.15, 10.01, 4.21], [6.14, 1.23, 6.13], [1.23, 7.16, 7.02], [7.05, 8.05, 3.67], [5.23, 0.66, 8.81], [10.1, 9.77, 6.57], [8.05, 9.98, 1.07], [3.7, 3.63, 8.27], [8.9, 3.4, 5.11], [9.76, 7.88, 4.23], [3.57, 1.98, 5.46], [10.54, 4.38, 0.7], [2.32, 4.55, 3.41], [6.21, 3.92, 6.62], [7.43, 7.89, 9.26], [3.54, 6.3, 8.36], [2.08, 9.03, 9.04], [5.48, 6.12, 4.42], [3.42, 7.54, 5.7], [5.75, 5.08, 8.89], [2.31, 9.66, 6.56], [2.56, 6.12, 0.46], [5.8, 6.56, 6.97], [9.62, 7.06, 8.63], [0.93, 1.71, 6.14], [7.33, 1.75, 1.74], [2.8, 0.96, 8.67], [9.09, 0.36, 3.84], [4.76, 9.91, 5.41], [3.54, 0.08, 3.25], [4.66, 8.83, 8.11], [7.56, 10.37, 8.53], [0.2, 2.01, 8.46], [6.39, 6.31, 0.32], [9.51, 2.86, 2.5], [1.14, 4.78, 8.93], [5.63, 10.06, 0.52], [8.9, 1.69, 10.46], [4.19, 4.0, 0.09], [7.83, 5.47, 3.91], [4.28, 5.74, 2.28], [6.53, 4.31, 1.83], [10.48, 5.52, 3.14], [2.6, 9.31, 1.0], [2.66, 7.68, 3.22], [8.32, 6.99, 1.78], [6.13, 2.57, 9.94], [7.4, 8.75, 6.49], [8.94, 6.19, 6.13], [10.29, 9.88, 9.18], [0.48, 4.4, 5.88], [4.15, 2.53, 2.75]], "Ti": [[10.07, 9.68, 4.68], [10.03, 2.7, 6.76], [2.82, 5.07, 9.55], [2.71, 8.03, 7.42], [9.97, 7.41, 2.46], [4.16, 2.18, 9.37], [4.78, 4.87, 7.13], [6.55, 9.36, 2.16], [9.43, 5.12, 4.69], [3.48, 7.48, 1.42], [3.59, 3.97, 1.9], [0.56, 3.87, 2.29], [7.27, 2.65, 5.91], [6.33, 4.34, 10.44], [7.62, 3.12, 2.74]]}}, "density": {"method": "The volume that VASP's r²SCAN+rVV10 gave after the learned potential's quench.", "known_error": "It was 4% from the measured density (root mean square) in 45 oxide glasses and dense films.", "g_per_cm3": 6.99}, "thermal_conductivity": {"method": "Calculated by the harmonic theory of Allen and Feldman, in r²SCAN+rVV10 without spin, by our plane-wave PAW DFT code. That relaxed the cell's atoms again at its volume, to 0.003 eV/Å, and found its force constants by perturbation theory, at 500 eV and Γ. They were interpolated to 4×4×4 wavevectors, with the long-ranged forces of the Born charges. A mode's diffusivity sums its couplings to the others by the heat flux, and we gave that sum's delta function a Gaussian's standard deviation of 1.2 meV, which is four spacings of the lower half of the modes. The modes have Bose–Einstein statistics, and the structure is frozen at every temperature. Anharmonicity, the long free paths of sound waves, any electrons' heat and a film's interfaces are left out.", "known_error": "It usually reads low, and it failed its check on films. For about 55 bulk oxide glasses at room temperature, it gave a median 0.8 of the measured value, and 0.65 to 1.1 for eight in ten. About a quarter of those were measured as diffusivities, which we multiplied by our own heat capacities. For 19 oxide and nitride films the median was 0.8 too, but that range was 0.5 to 1.6, and it predicted the changes between one laboratory's films no better than assuming none. In–Zn and In–Ga–Zn oxides read 0.45 to 0.75, and no oxide of Hf or Zr could be checked. Other temperatures are nearly unchecked, and the cold values can be much lower still, as Si₃N₄'s was at 100 K.", "at_300_k_w_per_m_k": 0.877, "along_x_y_and_z_at_300_k_w_per_m_k": [0.878, 0.829, 0.925], "by_temperature_w_per_m_k": {"100 K": 0.397, "150 K": 0.571, "200 K": 0.706, "250 K": 0.805, "300 K": 0.877, "400 K": 0.969, "500 K": 1.02, "600 K": 1.05}}, "dielectric_response": {"method": "Perturbation theory in r²SCAN+rVV10 by our DFT code, on a shifted 2×2×2 mesh, with the ions' part from the harmonic modes at Γ. One soft mode can dominate that part in a cell.", "known_error": "These weren't themselves checked against measurements. In 356 oxide cells both constants were a median 2% above those of a method in VASP, whose static constant erred by about 25% against measured oxides. That one was 1.6 to 1.8 times too high for five of nine films with much La or Zr, and only 0.4 to 0.6 of the four highest measured constants, those of Nb₂O₅, SrTa₂O₆, LaLuO₃ and a bismuth borate.", "electronic_dielectric_constant": 4.79, "static_dielectric_constant": 20.1, "mean_born_charges_e": {"Hf": 5.2, "O": -2.52, "Ti": 4.87}}, "run_times": ["r²SCAN+rVV10 relaxation, perturbation theory with a field and Allen–Feldman sums in our DFT code (99 atoms): 742 s on 16 vCPUs (AMD EPYC)."]}